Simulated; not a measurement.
{"title": "A matched pair for the selective deposition of HfO₂: HfCl₄, with AcOH as the inhibitor, on oxidised Mo and on SiO₂", "precursor": "HfCl₄ [hafnium tetrachloride]", "inhibitor": "AcOH [acetic acid]", "co-reactant": "H₂O [water]", "series": ["Selective deposition: HfCl₄ [hafnium tetrachloride], after AcOH [acetic acid], on two surfaces. The first is each member in turn, and the second is amorphous SiO₂ with 4.1 OH per nm²", "Selective deposition: HfCl₄ [hafnium tetrachloride], after each inhibitor, on two surfaces. The first is amorphous MoO₃ with 4.1 OH per nm² (a model of molybdenum's native oxide), and the second is amorphous SiO₂ with 4.1 OH per nm²"], "method": "Plane-wave PAW DFT, on periodic slabs. Learned potentials quenched any glass and proposed the poses and paths, and r²SCAN+rVV10 refined the lowest, so it gives the structures, bond lengths and charges. The other functionals' energies are single points on those structures, with hybrids only where the slab has a gap. A lower pose or path may exist, and only a few sorts of first reaction were searched. On a layer those were up to three sorts at what is left of the surface, and one attack on the inhibitor.", "known_errors": "Such calculations failed our test of whether they predict a measured selectivity. A kinetic rule, which we fixed beforehand, turned their energies into a call of growth on one surface, on the other, or with no selectivity. It was right for 22 of 50 published cases (44%), where always saying “no selectivity” is right for 25. Of the 25 selective cases it got 6 and had 3 backwards, and it called 9 of the other 25 selective. Where all the functionals agreed it was right for 19 of 38. On 24 further cases it got 11, as does that same guess. This tests the slabs, the energies and that rule together, and says nothing of any one energy's accuracy. The simpler comparisons of rates that are given here weren't tested themselves, and neither they nor the methods' agreement should be read as a forecast of whether or where a film grows. Each surface is one small, ideal patch, which is taken to stay as it is. A rate is that of the most reactive site that was found, however scarce, so a face with few such sites can seem as reactive as one with many. Steps, grain boundaries, dirt, later reactions, the precursor's decomposition in the gas and the growth of nuclei are left out, so a ratio of first steps' rates isn't a film's selectivity. This method's transition states missed our check against measurements: r²SCAN+rVV10 put 18 of 19, mostly of small molecules on silicon and metals, lower against the gas than experiments do, and was off by 0.38 eV on average (76% of their mean size, or 3.7 decades in a rate at 250 °C), and rev-vdW-DF2 by 0.30 eV (59%). A second check judged r²SCAN+rVV10's mean errors by pass marks that we fixed beforehand. Its measurements are mostly of small molecules, and its desorptions mostly of weakly bound ones, near 200 K. The 55 free-energy barriers to desorption from metals were 22% off, mostly too high, which passes, but is no better than guessing one value for all (rev-vdW-DF2 was 30% off, mostly too low, and misses). Without Au and Ag r²SCAN+rVV10's error is 32%, which would miss. The 31 on bare oxides and graphite were 18% off, which passes (rev-vdW-DF2 was 29% off, and misses). The 20 prefactors of desorption were 1.5 decades off, mostly too high, which only just passes, but is no better than guessing one value for all. The 16 free-energy barriers to a first reaction on metals were 26% off, mostly too low, which misses (rev-vdW-DF2 was 26% off, mostly too low, and misses). The 14 free-energy barriers to a layer's decomposition on metals were 51% off, mostly too high, which misses, and is no better than guessing one value for all (rev-vdW-DF2 was 50% off, and misses). The worst was four times too high, in a perfect layer that left its fragments no free site, and 3 more layers gave no value. The 10 chances that a precursor reacts at a collision were 4.2 decades off, too high in 8, which misses, and is no better than guessing one value for all (rev-vdW-DF2 was 4.0 decades off, too high in 8, and misses). About half of those references are our estimates from the dose that saturates a face, whereas the calculation is for its best site. The 12 chances that H₂ or CH₄ reacts at a collision with a metal were 1.6 decades off, too high in 12, which passes (rev-vdW-DF2 was 1.0 decades off, too high in 10, and passes). The 43 full layers' densities were 27% off, which misses. On metals the outcome was right for 42 of 43 molecules that react on heating, and 18 of 27 that leave whole, which misses. Another 5 of its slowest cases hadn't ended. No rate was checked for a precursor of Mo, Ru or Hf, on a native oxide, or for any precursor on a layer. The SiO₂ slab isn't in its lowest form. The values here count from the slab as it was prepared, unless they say otherwise.", "definitions": "Energies are electronic ones, in eV, with no zero-point term. A binding energy, a top and a reaction energy count from the surface and the molecule apart, and are negative where they lie lower. A reaction's top is its highest saddle, or what stands in for one, and its products may lie higher still. Its barrier is that top above the whole molecule's bound state, as it's given. No barrier was searched between that state and the gas or a path's start, so the desorption barrier is taken as the binding's size. A reaction's values are those of the site where its path was followed, and its product may lie lower at another. A table of the fastest reaction's rates takes each method's own fastest at each temperature. But on a layer each reaction's way in from the gas was followed too, and gives the top where it's the harder step. A layer's loss counts from the intact layer, with any co-reactant apart. It's that of one of the better-held molecules, so a weaker one may go sooner, and the last ones later. A method that has no value for it is given r²SCAN+rVV10's in the fates. Those and the uptakes are a freshly dosed layer's, before any co-reactant. A star marks what is bound to the surface, and ·H a molecule or ligand that has taken up a hydrogen.", "rates": {"about": "Rates are by transition-state theory, from each named method's energies on r²SCAN+rVV10's structures, with a value for each temperature. The spread is the range of the methods' logarithms. rev-vdW-DF2 and optB88-vdW are close kin, so their agreement shows little. Gases are ideal, with their translation, rigid rotation, symmetry number and spin. Calculated vibrations are r²SCAN+rVV10's harmonic ones, of the whole molecule and of the surface's light atoms that it engages. A small imaginary one counts as real, and any under 50 cm⁻¹ is raised to that. Vibrations from the clean face are r²SCAN+rVV10's harmonic ones for the same sort of state without the inhibitor, so they leave out any entropy that crowding takes. Estimated vibrations come from a rule of ours, which turns a gas's rigid motions into soft vibrations and is fitted to calculated ones, so their prefactors are only typical ones. On 919 calculated states, most of them outside that fit, it misses the free energy's thermal part by 12% on average (about 13-fold in a rate at 280 °C), and by far more with bulky ligands, so it's shifted to match a like calculated state where there is one. Every site is taken to cover 0.2 nm², to match the calculated one, to ignore its neighbours and to trap each molecule that strikes it while it's empty. Desorption follows from that by detailed balance. “At once” marks a constant over kT/h, about 10¹³ s⁻¹, where this theory fails and no spread is given. A reaction's rate is how fast an unreacted site is converted for good, if that were its only reaction. A product can fall back until its by-product leaves, or until a further step uses it up, which is assumed to take a second. Only the time that a site spends unreacted is counted, so a rate can exceed that step's. A reaction with no barrier, whose product lies below the bound molecule, is taken straight from the gas, with no wait as that molecule, so its rate is an upper limit. A layer's group that leaves as a molecule counts as lost only once it's in the gas. The rate includes the wait for a molecule, so it can't exceed the collisions, and methods that all reach that limit may still differ on the barrier. Tunnelling, other conformers and a weakly bound molecule's free gliding are left out, so the spread isn't the whole error. These are single steps on an ideal face, and not rates of growth.", "celsius": [150, 250, 350], "pressures_Pa": {"precursor": 10, "inhibitor": 100, "co-reactant": 100}}, "surfaces": {"oxidised Mo": {"is": "amorphous MoO₃ with 4.1 OH per nm² (a model of molybdenum's native oxide)", "note": "This is one patch of 1.5 nm² of one glass, whose sites differ from each other and from other patches'. It has a hollow about 5 Å deep. All of its Mo is Mo(VI), where a real native oxide has lower oxides and the metal beneath it, which can take or give electrons.", "slab's_band_edges_from_the_vacuum_eV": {"r²SCAN+rVV10": {"highest_filled": -8.36, "lowest_empty": -6.07}, "HSE06-D3(BJ)": {"highest_filled": -9.15, "lowest_empty": -5.84}}}, "SiO₂": {"is": "amorphous SiO₂ with 4.1 OH per nm²", "note": "This is one patch of 1.5 nm² of one glass, whose sites differ from each other and from other patches'. It has strained small rings, and hollows about 5 Å deep.", "slab's_band_edges_from_the_vacuum_eV": {"r²SCAN+rVV10": {"highest_filled": -8.15, "lowest_empty": -1.93}, "HSE06-D3(BJ)": {"highest_filled": -9.09, "lowest_empty": -1.75}}}}, "precursor_on_the_clean_surfaces": {"oxidised Mo": {"cell": "1.46 nm², 105 atoms before the gas, 1×1 k-points and 540 eV", "doubts": ["Some of these results are doubtful; see the notes after them."], "whole_molecule": {"held_by": "2 bonds between its Hf and the face's O, 1 bond between its Cl and the face's Mo and 2 hydrogen bonds between its Cl and the face's H", "shortest_distances_Å": {"its Hf to the face's O": 2.16, "its Cl to the face's Mo": 2.8, "its Cl to the face's H": 2.08}, "its_most_stretched_bond": "Hf–Cl, by 14%", "bader_charge_of_the_bound_molecule_e": 0.04, "binding_energy_eV": {"r²SCAN+rVV10": -1.42, "rev-vdW-DF2": -1.02, "optB88-vdW": -1.31, "HSE06-D3(BJ)": -1.11, "ωB97M-V": -1.25, "spread": "0.40 eV (28%)"}, "vibrations": "calculated", "desorption": {"log10_prefactor_per_second_at_250_C": 17.4, "log10_rate_constant_per_second": {"r²SCAN+rVV10": [1.6, 4.7, 6.7], "rev-vdW-DF2": [6.3, 8.4, 9.9], "optB88-vdW": [2.9, 5.7, 7.6], "HSE06-D3(BJ)": [5.3, 7.7, 9.2], "ωB97M-V": [3.6, 6.3, 8.1], "spread": [4.7, 3.2]}}}, "fastest_reaction_by_r²SCAN+rVV10_at_250_C": {"equation": "O–H* + HfCl₄ → O–HfCl₃* + HCl", "sort": "exchange of its Cl with the face's O–H", "lengths_at_its_top_Å": {"O–H, parting": 1.4, "H–Cl, forming": 1.42, "Hf–O, forming": 2.15}, "desorption_barrier_of_the_by_product_eV": {"r²SCAN+rVV10": 0.61, "rev-vdW-DF2": 0.5, "optB88-vdW": 0.6, "HSE06-D3(BJ)": 0.55, "ωB97M-V": 0.54, "spread": "0.11 eV (18%)"}, "vibrations": "calculated", "log10_prefactor_per_second_at_250_C": 12.7}, "other_reactions": [{"equation": "HfCl₄ → HfCl₃* + Cl*", "doubts": ["Some of these results are doubtful; see the notes after them."], "r²SCAN+rVV10": {"reaction_energy_eV": -1.01}, "notes_on_the_results": {"doubts": ["Its top is a constrained structure, and no saddle.", "At 250 °C its product mostly falls back."]}}], "notes_on_the_results": {"doubts": ["The face has rearranged under the bound molecule, in that 1 of its Mo–O and 1 of its O–H bonds parted. The binding includes that, and no barrier to it was searched for.", "D3's coefficients for Mo switch near these structures, by a step of about 0.18 eV for each such atom, so HSE06-D3(BJ)'s values are less sure."]}}, "SiO₂": {"cell": "1.45 nm², 101 atoms before the gas, 1×1 k-points and 540 eV", "whole_molecule": {"held_by": "2 bonds between its Hf and the face's O and 2 hydrogen bonds between its Cl and the face's H", "shortest_distances_Å": {"its Hf to the face's O": 2.32, "its Cl to the face's H": 2.36}, "its_most_stretched_bond": "Hf–Cl, by 6%", "bader_charge_of_the_bound_molecule_e": -0.04, "binding_energy_eV": {"r²SCAN+rVV10": -1.32, "rev-vdW-DF2": -1.03, "optB88-vdW": -1.28, "HSE06-D3(BJ)": -1.36, "ωB97M-V": -1.44, "spread": "0.41 eV (31%)"}, "vibrations": "calculated", "desorption": {"log10_prefactor_per_second_at_250_C": 17.4, "log10_rate_constant_per_second": {"r²SCAN+rVV10": [3.0, 5.7, 7.6], "rev-vdW-DF2": [6.4, 8.5, 9.9], "optB88-vdW": [3.5, 6.2, 8.0], "HSE06-D3(BJ)": [2.5, 5.4, 7.3], "ωB97M-V": [1.6, 4.6, 6.7], "spread": [4.8, 3.9, 3.2]}}}, "fastest_reaction_by_r²SCAN+rVV10_at_250_C": {"equation": "O–H* + HfCl₄ → O–HfCl₃* + HCl", "sort": "exchange of its Cl with the face's O–H", "lengths_at_its_top_Å": {"O–H, parting": 1.39, "H–Cl, forming": 1.43, "Hf–O, forming": 2.1}, "desorption_barrier_of_the_by_product_eV": {"r²SCAN+rVV10": 0.5, "rev-vdW-DF2": 0.4, "optB88-vdW": 0.49, "HSE06-D3(BJ)": 0.43, "ωB97M-V": 0.49, "spread": "0.10 eV (20%)"}, "vibrations": "calculated", "log10_prefactor_per_second_at_250_C": 12.5}}}, "inhibitor_on_the_clean_surfaces": {"oxidised Mo": {"cell": "1.46 nm², 105 atoms before the gas, 1×1 k-points and 540 eV", "doubts": ["Some of these results are doubtful; see the notes after them."], "whole_molecule": {"held_by": "2 hydrogen bonds between its O and the face's H and 1 hydrogen bond between its H and the face's O", "shortest_distances_Å": {"its O to the face's H": 1.61, "its H to the face's O": 1.65}, "bader_charge_of_the_bound_molecule_e": 0.04, "binding_energy_eV": {"r²SCAN+rVV10": -1.16, "rev-vdW-DF2": -1.04, "optB88-vdW": -1.15, "HSE06-D3(BJ)": -0.92, "ωB97M-V": -1.0, "spread": "0.24 eV (21%)"}, "vibrations": "calculated", "desorption": {"log10_prefactor_per_second_at_250_C": 17.5, "log10_rate_constant_per_second": {"r²SCAN+rVV10": [4.8, 7.3, 8.9], "rev-vdW-DF2": [6.3, 8.5, 9.9], "optB88-vdW": [5.0, 7.4, 9.0], "HSE06-D3(BJ)": [7.6, 9.6, 10.8], "ωB97M-V": [6.8, 8.9, 10.2], "spread": [2.8, 2.3, 1.9]}}}, "fastest_reaction_by_r²SCAN+rVV10_at_250_C": {"equation": "OH* + AcOH → OAc* + H₂O", "doubts": ["Some of these results are doubtful; see the notes after them."], "sort": "condensation of its O–H with the face's O–H group", "lengths_at_its_top_Å": {"O–H, parting": 1.12, "H–O, forming": 1.28, "Mo–O, forming": 2.06}, "desorption_barrier_of_the_by_product_eV": {"r²SCAN+rVV10": 0.59, "rev-vdW-DF2": 0.5, "optB88-vdW": 0.53, "HSE06-D3(BJ)": 0.48, "ωB97M-V": 0.5, "spread": "0.11 eV (19%)"}, "vibrations": "calculated", "log10_prefactor_per_second_at_250_C": 12.2, "notes_on_the_results": {"doubts": ["Another proposed path, which might be lower, came to nothing in DFT."]}}, "other_reactions": [{"equation": "AcOH → OAc* + H*, by O–H scission", "doubts": ["Some of these results are doubtful; see the notes after them."], "r²SCAN+rVV10": {"reaction_energy_eV": -0.59}, "notes_on_the_results": {"doubts": ["At 250 °C its product mostly falls back.", "Another proposed path, which might be lower, came to nothing in DFT."]}}], "notes_on_the_results": {"doubts": ["D3's coefficients for Mo switch near these structures, by a step of about 0.17 eV for each such atom, so HSE06-D3(BJ)'s values are less sure."]}}, "SiO₂": {"cell": "1.45 nm², 101 atoms before the gas, 1×1 k-points and 540 eV", "whole_molecule": {"held_by": "2 hydrogen bonds between its O and the face's H and 1 hydrogen bond between its H and the face's O", "shortest_distances_Å": {"its O to the face's H": 1.74, "its H to the face's O": 1.82}, "bader_charge_of_the_bound_molecule_e": 0.03, "binding_energy_eV": {"r²SCAN+rVV10": -1.1, "rev-vdW-DF2": -1.05, "optB88-vdW": -1.18, "HSE06-D3(BJ)": -1.12, "ωB97M-V": -1.06, "spread": "0.13 eV (12%)"}, "vibrations": "calculated", "desorption": {"log10_prefactor_per_second_at_250_C": 17.8, "log10_rate_constant_per_second": {"r²SCAN+rVV10": [5.9, 8.2, 9.7], "rev-vdW-DF2": [6.5, 8.7, 10.1], "optB88-vdW": [4.9, 7.4, 9.0], "HSE06-D3(BJ)": [5.7, 8.0, 9.6], "ωB97M-V": [6.4, 8.6, 10.0], "spread": [1.6, 1.3, 1.1]}}}, "fastest_reaction_by_r²SCAN+rVV10_at_250_C": {"equation": "OH* + AcOH → OAc* + H₂O", "sort": "condensation of its O–H with the face's O–H group", "lengths_at_its_top_Å": {"O–H, parting": 1.17, "Si–O, parting": 1.78, "H–O, forming": 1.22, "Si–O, forming": 1.84}, "the_same_with_the_product_settled_to_a_lower_form_which_the_rates_do_not_use_eV": {"r²SCAN+rVV10": -0.14, "rev-vdW-DF2": -0.14, "optB88-vdW": -0.2, "HSE06-D3(BJ)": -0.17, "ωB97M-V": -0.16, "spread": "0.06 eV (43%)"}, "desorption_barrier_of_the_by_product_eV": {"r²SCAN+rVV10": 0.55, "rev-vdW-DF2": 0.53, "optB88-vdW": 0.59, "HSE06-D3(BJ)": 0.54, "ωB97M-V": 0.48, "spread": "0.11 eV (20%)"}, "vibrations": "calculated", "log10_prefactor_per_second_at_250_C": 12.2}, "other_reactions": [{"equation": "AcOH → OAc* + H*, by O–H scission, opening one of the face's Si–O bonds", "doubts": ["Its top is the highest structure on the lowest way through all that DFT's search calculated, and may be no true saddle.", "Some of these results are doubtful; see the notes after them."], "r²SCAN+rVV10": {"reaction_energy_eV": -0.92}, "notes_on_the_results": {"doubts": ["At 250 °C its product mostly falls back.", "Its top has no imaginary vibration among the atoms that were moved, so it's very flat, or needs more of the face to move."]}}]}}, "inhibitor_layers": {"oxidised Mo": {"form": "a layer of C₂H₃O₂ from AcOH, held by O–Mo and C–Mo bonds, in place of some of the face's OH (AcOH + OH* → C₂H₃O₂* + H₂O)", "doubts": ["Some of these results are doubtful; see the notes after them."], "molecules_in_the_cell": 6, "molecules_per_nm2": 4.1, "height_Å": 1.6, "bonds_to_the_face": {"C–Mo": {"for_each_molecule": 0.3, "mean_Å": 2.57}, "O–Mo": {"for_each_molecule": 2.0, "mean_Å": 2.15}}, "share_of_the_face_hidden_from_above": 0.68, "widest_opening_from_above_Å": 3.6, "energy_of_adding_the_first_eV": {"r²SCAN+rVV10": -0.12, "rev-vdW-DF2": -0.08, "optB88-vdW": -0.16, "HSE06-D3(BJ)": -0.12, "ωB97M-V": -0.06, "spread": "0.10 eV (83%)"}, "loss_by_H₂O": {"equation": "C₂H₃O₂* + H₂O → AcOH + OH*", "doubts": ["An estimate of a top's vibrations is raised by 0.18 eV at 500 K, which is the median excess of the calculated ones in like losses.", "Some of these results are doubtful; see the notes after them."], "reaction_energy_with_the_by_product_in_the_gas_eV": {"r²SCAN+rVV10": -0.29, "rev-vdW-DF2": -0.43, "optB88-vdW": -0.26, "HSE06-D3(BJ)": -0.36, "ωB97M-V": -0.2, "spread": "0.23 eV (79%)"}, "vibrations": "calculated and estimated", "log10_rate_per_molecule_per_second": {"r²SCAN+rVV10": [0.0, 0.4, 0.8], "rev-vdW-DF2": [-0.1, 0.4, 0.7], "optB88-vdW": [0.1, 0.5, 0.9], "HSE06-D3(BJ)": [-0.7, -0.1, 0.3], "ωB97M-V": [-1.4, -0.7, -0.1], "spread": [1.5, 1.2, 1.0]}, "notes_on_the_results": {"doubts": ["A constrained structure stands in for its transition state, so its rate is rough.", "D3's coefficients for Mo switch near these structures, by a step of about 0.17 eV for each such atom, so HSE06-D3(BJ)'s values are less sure.", "The layer is crowded, in that its weakest molecule gains 0.6 eV less than a lone one in r²SCAN+rVV10. Any one molecule's loss can relieve that, so a fast loss may only thin the layer."]}}, "notes_on_the_results": {"doubts": ["At 200 °C, with the inhibitor at 100 Pa and what it gives off at 0.1 Pa, this layer's free energy is about 0.5 eV a cell above that of a layer of 2 molecules, by r²SCAN+rVV10 and a lone molecule's thermal terms. So it would fill only with more of the inhibitor, or less of that gas.", "D3's coefficients for Mo switch near these structures, by a step of about 0.17 eV for each such atom, so HSE06-D3(BJ)'s values are less sure."]}}, "SiO₂": {"form": "a layer of C₂H₃O₂ from AcOH, held by O–Si bonds, in place of some of the face's OH (AcOH + OH* → C₂H₃O₂* + H₂O)", "molecules_in_the_cell": 5, "height_Å": 2.2, "bonds_to_the_face": {"O–Si": {"for_each_molecule": 1.0, "mean_Å": 1.65}}, "hydrogen_bonds": {"the face's O–H to its O": {"for_each_molecule": 0.2, "mean_Å": 1.73}}, "share_of_the_face_hidden_from_above": 0.6, "widest_opening_from_above_Å": 4.5, "widest_opening_with_one_missing_Å": 7.0, "face's_protons_left_in_the_cell": {"O–H": 1}, "energy_of_adding_the_first_eV": {"r²SCAN+rVV10": -0.14, "rev-vdW-DF2": -0.14, "optB88-vdW": -0.2, "HSE06-D3(BJ)": -0.17, "ωB97M-V": -0.16, "spread": "0.06 eV (43%)"}, "loss_by_heat": {"equation": "C₂H₃O₂* + H* → AcOH", "doubts": ["Some of these results are doubtful; see the notes after them."], "reaction_energy_with_the_by_product_in_the_gas_eV": {"r²SCAN+rVV10": 1.58, "rev-vdW-DF2": 1.35, "optB88-vdW": 1.54, "HSE06-D3(BJ)": 1.57, "ωB97M-V": 1.6, "spread": "0.25 eV (16%)"}, "vibrations": "calculated", "log10_rate_per_molecule_per_second": {"r²SCAN+rVV10": [0.2, 3.3, 5.2], "rev-vdW-DF2": [2.6, 4.8, 6.3], "optB88-vdW": [0.8, 3.9, 5.8], "HSE06-D3(BJ)": [0.0, 2.8, 4.6], "ωB97M-V": [0.0, 3.3, 5.2], "spread": [2.6, 2.0, 1.7]}, "notes_on_the_results": {"doubts": ["The step C₂H₃O₂* + H* → AcOH uses up a cell's 1 remaining acidic H, so by itself it can take at most 1 of its 5 molecules, and only thins the layer.", "The layer is crowded, in that its weakest molecule gains 0.3 eV less than a lone one in r²SCAN+rVV10. Any one molecule's loss can relieve that, so a fast loss may only thin the layer."]}}, "loss_by_H₂O": {"equation": "C₂H₃O₂* + H₂O → AcOH + OH*", "doubts": ["Some of these results are doubtful; see the notes after them."], "reaction_energy_with_the_by_product_in_the_gas_eV": {"r²SCAN+rVV10": 0.1, "rev-vdW-DF2": 0.1, "optB88-vdW": 0.23, "HSE06-D3(BJ)": 0.15, "ωB97M-V": 0.18, "spread": "0.13 eV (130%)"}, "vibrations": "calculated", "log10_rate_per_molecule_per_second": {"r²SCAN+rVV10": [2.2, 2.0, 1.9], "rev-vdW-DF2": [1.5, 1.4, 1.3], "optB88-vdW": [1.3, 1.3, 1.2], "HSE06-D3(BJ)": [0.7, 0.7, 0.8], "ωB97M-V": [-0.1, 0.1, 0.3], "spread": [2.3, 1.9, 1.6]}, "notes_on_the_results": {"doubts": ["One of its bonds parts where no saddle was located, so its saddle is that of another stage.", "The layer is crowded, in that its weakest molecule gains 0.3 eV less than a lone one in r²SCAN+rVV10. Any one molecule's loss can relieve that, so a fast loss may only thin the layer."]}}}}, "precursor_on_a_full_layer": {"oxidised Mo": {"cell": "1.46 nm², with 135 atoms in the slab and its layer, 1×1 k-points and a cutoff of 540 eV", "doubts": ["Some of these results are doubtful; see the notes after them."], "not_searched": ["The layer leaves no site for exchange of its Cl with the face's O–H.", "The clean face's reaction HfCl₄ → HfCl₃* + Cl* wasn't searched here."], "whole_molecule": {"held_by": "bonding of its Hf to the face's O and bonding of its Hf to an inhibitor's O", "shortest_distances_Å": {"its Hf to an inhibitor's O": 2.36, "its Hf to the face's O": 2.19}, "height_of_its_Hf_above_the_undisturbed_layer's_highest_heavy_atom_Å": 0.0, "bader_charge_of_the_bound_molecule_e": -0.08, "binding_energy_eV": {"r²SCAN+rVV10": -1.41, "rev-vdW-DF2": -1.02, "optB88-vdW": -1.25, "HSE06-D3(BJ)": -1.05, "ωB97M-V": -1.3, "spread": "0.39 eV (28%)"}, "vibrations": "estimated", "desorption": {"log10_prefactor_per_second_at_250_C": 17.8, "log10_rate_constant_per_second": {"r²SCAN+rVV10": [1.0, 4.3, 6.4], "rev-vdW-DF2": [5.7, 8.1, 9.6], "optB88-vdW": [2.9, 5.8, 7.7], "HSE06-D3(BJ)": [5.4, 7.8, 9.4], "ωB97M-V": [2.4, 5.4, 7.3], "spread": [4.7, 3.8, 3.2]}}}, "notes_on_the_results": {"doubts": ["The search met a form of the layer that lies 0.17 eV below the one that it was given, and its energies count from that.", "Other bonds changed too, or an inhibitor was pushed up, and the energies include that.", "D3's coefficients for Mo switch near these structures, by a step of about 0.17 eV for each such atom, so HSE06-D3(BJ)'s values are less sure."]}}, "SiO₂": {"note": "These take the layer as given, though r²SCAN+rVV10 doesn't show it to stay at 150 or 250 or 350 °C.", "cell": "1.45 nm², with 126 atoms in the slab and its layer, 1×1 k-points and a cutoff of 540 eV", "whole_molecule": {"held_by": "bonding of its Hf to an inhibitor's O", "shortest_distances_Å": {"its Hf to an inhibitor's O": 2.26}, "height_of_its_Hf_above_the_undisturbed_layer's_highest_heavy_atom_Å": -0.5, "bader_charge_of_the_bound_molecule_e": -0.06, "binding_energy_eV": {"r²SCAN+rVV10": -1.36, "rev-vdW-DF2": -1.12, "optB88-vdW": -1.37, "HSE06-D3(BJ)": -1.37, "ωB97M-V": -1.45, "spread": "0.33 eV (24%)"}, "vibrations": "estimated", "desorption": {"log10_prefactor_per_second_at_250_C": 17.8, "log10_rate_constant_per_second": {"r²SCAN+rVV10": [1.6, 4.7, 6.8], "rev-vdW-DF2": [4.5, 7.1, 8.8], "optB88-vdW": [1.6, 4.7, 6.8], "HSE06-D3(BJ)": [1.5, 4.6, 6.7], "ωB97M-V": [0.6, 3.9, 6.1], "spread": [3.9, 3.2, 2.7]}}}, "fastest_reaction_by_r²SCAN+rVV10_at_250_C": {"equation": "O–H* + HfCl₄ → O–HfCl₃* + HCl", "sort": "exchange of its Cl with the face's O–H", "lengths_at_its_top_Å": {"O–H, parting": 1.53, "H–Cl, forming": 1.38, "Hf–O, forming": 2.15}, "reaction_energy_with_the_by_product_in_the_gas_eV": {"r²SCAN+rVV10": -0.24, "rev-vdW-DF2": -0.1, "optB88-vdW": -0.3, "HSE06-D3(BJ)": -0.29, "ωB97M-V": -0.39, "spread": "0.29 eV (121%)"}, "vibrations": "calculated and from the clean face and estimated", "log10_prefactor_per_second_at_250_C": 13.1, "notes_on_the_results": {"doubts": ["In DFT its products didn't keep the equation's bonds while they lay together on the surface, so only their energy apart is given."]}}, "other_reactions": [{"equation": "[C₂H₃O₂]* + HfCl₄ → Cl* + [C₂H₃O₂]HfCl₃, where the inhibitor's group is in square brackets", "doubts": ["Some of these results are doubtful; see the notes after them."], "r²SCAN+rVV10": {"reaction_energy_with_the_by_product_in_the_gas_eV": 0.09}, "notes_on_the_results": {"doubts": ["Its saddle wasn't followed down to the reactants and the products.", "Its saddle is so flat that the precursor's and the reacting atoms' vibrations show no unstable mode, so it may be only a shoulder.", "In the learned potential its products didn't keep the equation's bonds while they lay together on the surface, so only their energy apart is given.", "Other bonds changed too, or an inhibitor was pushed up, and the energies include that."]}}]}}, "precursor_on_a_layer_with_one_molecule_missing": {"oxidised Mo": {"cell": "1.46 nm², with 130 atoms in the slab and its layer, 1×1 k-points and a cutoff of 540 eV", "doubts": ["Some of these results are doubtful; see the notes after them."], "not_searched": ["The clean face's reaction HfCl₄ → HfCl₃* + Cl* wasn't searched here."], "whole_molecule": {"held_by": "bonding of its Hf to the face's O and bonding of its Hf to an inhibitor's O", "shortest_distances_Å": {"its Hf to an inhibitor's O": 2.44, "its Hf to the face's O": 2.2}, "height_of_its_Hf_above_the_undisturbed_layer's_highest_heavy_atom_Å": 0.4, "bader_charge_of_the_bound_molecule_e": -0.05, "binding_energy_eV": {"r²SCAN+rVV10": -1.09, "rev-vdW-DF2": -0.85, "optB88-vdW": -1.07, "HSE06-D3(BJ)": -1.19, "ωB97M-V": -1.17, "spread": "0.34 eV (31%)"}, "vibrations": "estimated", "desorption": {"log10_prefactor_per_second_at_250_C": 17.8, "log10_rate_constant_per_second": {"r²SCAN+rVV10": [4.8, 7.3, 9.0], "rev-vdW-DF2": [7.7, 9.6, 10.9], "optB88-vdW": [5.1, 7.6, 9.2], "HSE06-D3(BJ)": [3.6, 6.4, 8.2], "ωB97M-V": [3.9, 6.5, 8.3], "spread": [4.1, 3.2, 2.7]}}}, "other_reactions": [{"equation": "[C₂H₃O₂]* + HfCl₄ → Cl* + [C₂H₃O₂]HfCl₃*, where the inhibitor's group is in square brackets", "doubts": ["Some of these results are doubtful; see the notes after them."], "r²SCAN+rVV10": {"reaction_energy_eV": -1.29}, "notes_on_the_results": {"doubts": ["No barrier was found.", "At 250 °C its product mostly falls back.", "That nothing hinders its way from the gas is the learned potential's finding alone.", "The search met a form of the layer that lies 0.23 eV below the one that it was given, and its energies count from that.", "Other bonds changed too, or an inhibitor was pushed up, and the energies include that."]}}], "notes_on_the_results": {"doubts": ["The search met a form of the layer that lies 0.23 eV below the one that it was given, and its energies count from that.", "The precursor binds less strongly here than on the full layer. That layer's pose was tried here too, less the missing molecule, and did worse than there.", "D3's coefficients for Mo switch near these structures, by a step of about 0.17 eV for each such atom, so HSE06-D3(BJ)'s values are less sure."]}}, "SiO₂": {"note": "These take the layer as given, though r²SCAN+rVV10 doesn't show it to stay at 150 or 250 or 350 °C.", "cell": "1.45 nm², with 121 atoms in the slab and its layer, 1×1 k-points and a cutoff of 540 eV", "whole_molecule": {"held_by": "bonding of its Hf to an inhibitor's O", "shortest_distances_Å": {"its Hf to an inhibitor's O": 2.29}, "height_of_its_Hf_above_the_undisturbed_layer's_highest_heavy_atom_Å": -0.5, "bader_charge_of_the_bound_molecule_e": -0.04, "binding_energy_eV": {"r²SCAN+rVV10": -1.27, "rev-vdW-DF2": -1.01, "optB88-vdW": -1.25, "HSE06-D3(BJ)": -1.24, "ωB97M-V": -1.35, "spread": "0.34 eV (27%)"}, "vibrations": "estimated", "desorption": {"log10_prefactor_per_second_at_250_C": 17.7, "log10_rate_constant_per_second": {"r²SCAN+rVV10": [2.7, 5.5, 7.5], "rev-vdW-DF2": [5.7, 8.0, 9.6], "optB88-vdW": [2.9, 5.7, 7.6], "HSE06-D3(BJ)": [3.0, 5.8, 7.7], "ωB97M-V": [1.7, 4.8, 6.8], "spread": [4.0, 3.2, 2.8]}}}, "fastest_reaction_by_r²SCAN+rVV10_at_250_C": {"equation": "O–H* + HfCl₄ → O–HfCl₃* + HCl", "sort": "exchange of its Cl with the face's O–H", "lengths_at_its_top_Å": {"O–H, parting": 1.53, "H–Cl, forming": 1.36, "Hf–O, forming": 2.08}, "reaction_energy_with_the_by_product_in_the_gas_eV": {"rev-vdW-DF2": -0.32, "optB88-vdW": -0.49, "HSE06-D3(BJ)": -0.51, "ωB97M-V": -0.57}, "desorption_barrier_of_the_by_product_eV": {"rev-vdW-DF2": 0.23, "optB88-vdW": 0.32}, "vibrations": "calculated and from the clean face and estimated", "log10_prefactor_per_second_at_250_C": 13.1}, "other_reactions": [{"equation": "[C₂H₃O₂]* + HfCl₄ → Cl* + [C₂H₃O₂]HfCl₃, where the inhibitor's group is in square brackets", "r²SCAN+rVV10": {"reaction_energy_with_the_by_product_in_the_gas_eV": 0.06}}]}}, "comparison": {"about": "These are calculated steps on ideal slabs, and no forecast of whether or where a film grows, even where the methods agree. A rule that we built on such steps called 22 of 50 published cases of selective deposition rightly (44%), where always saying “no selectivity” gets 25. What follows comes from the same states as the rates above. The precursor's uptake is how often an empty site gains it for at least a second. Where the bound molecule stays that long, every collision is assumed to count, less any that a calculated saddle before that state turns back. Otherwise it's the collisions times the chance of its likeliest reaction that leaves its central atom there. It has a range where a product can fall back or carry that atom off, or where the whole molecule, if it ignored its neighbours, would fill most sites but leaves within a second, as the further step that uses that state up takes a second or no time. Where r²SCAN+rVV10 has a by-product leave within that second, its calculated exit is the further step, and gives no range. By our own criterion the inhibitor stays where a lone molecule takes the layer's form within 100 s at 100 Pa, and then can't return to the gas within a second. A form that loses an H to a metal, or an acidic one to a bare metallic nitride's N or a metal's adsorbed O (whose hop to the metal is assumed), stays instead unless it's over 0.2 eV uphill in free energy, with that H adsorbed or gone as H₂ at 0.1 Pa, and always where we lack the H's energy. The layer is then taken to be complete, unless heat removes one of its molecules, or takes one over the top of a scission on a metal (other than a β hydrogen's), within a second, which may only thin it, and the precursor then has no rate. Nor has it where a form that wouldn't last crosses such a top, or loses one of two fragments other than H, sooner than it returns to the gas. Otherwise, where no form stays the surface is taken to be clean, though a few molecules may still break there, and where only another form does, whose layer wasn't calculated, the precursor has no rate. A layer is full by our own cut-off on what a further molecule gains, and a missing molecule's site is as it was before the inhibitor came. Further bonds, cross-links and reactions of a molecule's leftover ligands are left out, and only a few sorts of loss were searched. A form that has given off a by-product is assumed not to return, though on a hydroxylated oxide it might, by taking a neighbouring OH's proton.", "the_inhibitor's_fate": {"oxidised Mo": {"note": "These leave out its decomposition, which has no calculated rate.", "r²SCAN+rVV10": ["stays but may not fill its layer", "stays but may not fill its layer", "stays but may not fill its layer"], "rev-vdW-DF2": ["stays but may not fill its layer", "stays but may not fill its layer", "stays but may not fill its layer"], "optB88-vdW": ["stays but may not fill its layer", "stays but may not fill its layer", "stays but may not fill its layer"], "HSE06-D3(BJ)": ["stays but may not fill its layer", "stays but may not fill its layer", "stays but may not fill its layer"], "ωB97M-V": ["stays but may not fill its layer", "stays but may not fill its layer", "stays but may not fill its layer"]}, "SiO₂": {"r²SCAN+rVV10": ["is thinned by heat", "is thinned by heat", "is thinned by heat"], "rev-vdW-DF2": ["is thinned by heat", "is thinned by heat", "is thinned by heat"], "optB88-vdW": ["is thinned by heat", "is thinned by heat", "is thinned by heat"], "HSE06-D3(BJ)": ["stays", "is thinned by heat", "is thinned by heat"], "ωB97M-V": ["is thinned by heat", "is thinned by heat", "is thinned by heat"]}}, "log10_of_the_precursor's_uptake_on_oxidised Mo_over_that_on_SiO₂": {"without the inhibitor": {"r²SCAN+rVV10": [0.0, -0.1, -0.2], "rev-vdW-DF2": [-0.1, 0.0, 0.2], "optB88-vdW": [0.0, 0.0, -0.1], "HSE06-D3(BJ)": [-0.2, -0.4, -0.7], "ωB97M-V": [-0.2, -0.6, -1.1], "spread": [0.2, 0.6, 1.3]}}, "at_250_C": {"the inhibitor": "By r²SCAN+rVV10, on oxidised Mo the inhibitor stays but may not fill its layer, and on SiO₂ it is thinned by heat. On oxidised Mo H₂O removes a better-held molecule of the layer in very roughly 10^0 s (C₂H₃O₂* + H₂O → AcOH + OH*, -0.3 eV), which may only thin it, as it's crowded. What that leaves can differ from the calculated gap. On oxidised Mo the full layer's free energy is about 0.4 eV a cell above that of 2 of its 6 molecules, with its by-product at 0.1 Pa, so it may not fill. On oxidised Mo no rate is given for the layer's loss by heat. On SiO₂ heat removes a better-held molecule of the layer in about 10^-3 s (C₂H₃O₂* + H* → AcOH, +1.6 eV), but that uses up the acidic H, and so only thins it. What that leaves can differ from the calculated gap. On SiO₂ H₂O removes a better-held molecule of the layer in very roughly 10^-2 s (C₂H₃O₂* + H₂O → AcOH + OH*, +0.1 eV). What that leaves can differ from the calculated gap.", "without the inhibitor": "By r²SCAN+rVV10, on oxidised Mo the precursor is taken up by reacting (O–H* + HfCl₄ → O–HfCl₃* + HCl), at about 10^4 s⁻¹. On SiO₂ the precursor is taken up by reacting (O–H* + HfCl₄ → O–HfCl₃* + HCl), at about 10^4 s⁻¹. Its calculated uptake is within tenfold on the two by all 5 methods. It's over 1 s⁻¹ on both by all 5 methods."}}}